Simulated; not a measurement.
{"formula": "Cr2AsN", "space_group": "Pmmn", "property": "band gap", "method": {"name": "HSE06, without phonons or spin–orbit coupling", "program": "dft", "known_error": "In our tests on 44 magnetic insulators of 3d metals, HSE06 missed the measured gap, mostly an edge of absorption, by 0.7 eV on average, and was usually too wide."}, "notes": ["Whether the gap is direct is judged in the zone of the magnetic cell, which is twice as large as the crystal's primitive cell and folds its bands.", "HSE06 can open a false gap in a magnetic chalcogenide, pnictide or intermetallic compound of V, Cr, Fe, Co or Ni that is really a metal, or make a real gap far too wide: in one of our tests three times the measured one.", "The remaining notes are on the crystal's structure and ground state.", "r²SCAN can give a metal moments that are too large, or that the real one lacks, and can choose the wrong order."], "caution": "The crystal's structure or ground state is in some doubt; see the notes after the results.", "values": {"band_gap_eV": 0.24, "gap_type": "direct", "least_direct_gap_eV": 0.24}, "structure": {"origin_choice": 2, "cell": {"a": 3.206, "b": 5.307, "c": 5.798}, "sites": [["Cr", "4e", 0.25, 0.0134, 0.1903], ["As", "2a", 0.25, 0.25, 0.5804], ["N", "2b", 0.25, 0.75, 0.9317]], "relaxed_in": "r²SCAN", "starting_structure": "a calculated one from the Open Quantum Materials Database"}, "ground_state": {"method": "r²SCAN", "program": "dft", "energy_above_hull_meV_per_atom": 188, "band_gap_eV": 0.0, "magnetic_order": "antiferromagnetic"}, "notes_on_the_results": {"notes": ["The remaining notes are on the crystal's structure and ground state.", "The ground state's bands, in r²SCAN, touch or overlap only slightly, and that functional can close a real gap."]}, "run_times": {"this_property": ["HSE06 single point with band energies, 5 runs (16 atoms, 135 k-points, spin-polarised): from 53 s (bands at 1 k-point) to 86 s (bands at 14 k-points) on 16 vCPUs (AMD EPYC), summing to 6.4 min.", "PBEsol+U single point, 6 runs (16 atoms, 18 k-points, spin-polarised): 6 to 8 s each on 4 vCPUs (AMD EPYC), summing to 44 s.", "PBEsol+U search for the lowest filling of the orbitals (16 atoms, 18 k-points, spin-polarised, light settings): 45 s on 4 vCPUs (AMD EPYC).", "HSE06 single point (16 atoms, 135 k-points, spin-polarised): 49 s on 16 vCPUs (AMD EPYC).", "Together these used 2.0 vCPU-hours."]}}